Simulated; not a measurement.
{"formula": "CuFeAlO4", "space_group": "P2_1", "property": "dielectric response", "method": {"name": "r²SCAN+U (U = 2.5 eV on Fe) finite displacements for the vibrations and the Born charges, by forces and Berry phases, and HSE06 perturbation theory for the electronic permittivity, at 0 K, in its magnetic order", "program": "dft", "known_error": "In our tests of this method on magnetic insulators in which HSE06 gave a value, most of them with a U, the electronic permittivity was typically 5% from the measured one (12 crystals, whose mean errors reached 10%), and the static one typically 7% (15, many measured at room temperature, whose mean errors reached 21%)."}, "notes": ["Perturbation theory here doesn't take r²SCAN with spin, so the electronic permittivity is HSE06's, on the same structure.", "The indices and the reflectance, at normal incidence, hold well below the gap and above the vibrations, and the polarisability is by Clausius and Mossotti's relation. A single permittivity is a mean over directions, and the single index and the reflectance follow from the mean electronic permittivity. The principal indices are listed lowest first, and the birefringence is their spread.", "Tensors have x along a and y in the plane of a and b, and a Born tensor is that of the atom at its site's listed position, with a row for each direction of the field. An element's sites are numbered in the structure's order.", "The listed frequencies are harmonic, at Γ and transverse, with each degenerate set given once. Stability away from Γ wasn't calculated.", "The static permittivity is for a cell that keeps its shape, so it leaves out any part from a piezoelectric strain.", "The remaining notes are on the crystal's structure and ground state.", "r²SCAN binds monovalent Cu in oxides too weakly against divalent Cu and the metal, by about 0.1 eV for each Cu atom in our test against measurement. So it makes Cu₂O unstable against CuO and Cu, though the real one is stable.", "r²SCAN+U can choose the wrong magnetic order, or give one to a crystal that really has none."], "caution": "Some of these results are doubtful; see the notes after them.", "values": {"static_permittivity": 10.8, "electronic_permittivity": 4.47, "ionic_permittivity": 6.35, "refractive_index": 2.11, "principal_refractive_indices": [2.075, 2.1, 2.165], "birefringence": 0.089, "reflectance_below_the_gap": 0.128, "electronic_polarisability_Å3_per_formula_unit": 8.89, "static_permittivity_tensor": [[10.5, 0, -0.2], [0, 12.0, 0], [-0.2, 0, 10.0]], "electronic_permittivity_tensor": [[4.65, 0, 0.1], [0, 4.31, 0], [0.1, 0, 4.45]], "born_charges_e": [{"site": "Cu1", "mean": 1.92, "tensor": [[2.11, -0.04, 0.01], [0.2, 1.72, 0.03], [0.01, -0.1, 1.94]]}, {"site": "Cu2", "mean": 2.0, "tensor": [[1.96, -0.04, 0.25], [-0.07, 2.05, 0.08], [0.17, -0.04, 1.97]]}, {"site": "Fe1", "mean": 3.06, "tensor": [[3.17, 0.24, 0.13], [-0.26, 2.87, 0.33], [0.14, -0.16, 3.14]]}, {"site": "Fe2", "mean": 3.04, "tensor": [[3.12, -0.25, 0.03], [0.22, 2.91, 0.37], [0.18, -0.11, 3.09]]}, {"site": "Al1", "mean": 3.39, "tensor": [[3.38, 0.1, 0.17], [-0.14, 3.35, -0.28], [-0.14, -0.03, 3.44]]}, {"site": "Al2", "mean": 3.24, "tensor": [[3.59, 0.21, -0.06], [0.25, 3.13, -0.1], [0, -0.13, 2.98]]}, {"site": "O1", "mean": -1.96, "tensor": [[-2.29, 0.49, -0.25], [0.85, -1.94, 0.13], [-0.21, 0.08, -1.65]]}, {"site": "O2", "mean": -1.93, "tensor": [[-2.38, -0.53, -0.06], [-0.67, -1.77, 0.13], [-0.07, 0, -1.63]]}, {"site": "O3", "mean": -1.98, "tensor": [[-1.65, -0.07, 0.09], [0.13, -2.13, -0.86], [0.05, -0.46, -2.17]]}, {"site": "O4", "mean": -2.15, "tensor": [[-1.82, -0.13, 0.01], [-0.07, -2.09, 0.49], [0.04, 0.54, -2.55]]}, {"site": "O5", "mean": -2.19, "tensor": [[-1.85, 0.06, -0.05], [0.2, -2.08, 0.42], [-0.03, 0.61, -2.64]]}, {"site": "O6", "mean": -1.99, "tensor": [[-1.74, 0.11, 0.02], [0.08, -1.98, -0.86], [0.11, -0.46, -2.24]]}, {"site": "O7", "mean": -2.16, "tensor": [[-2.76, -0.75, -0.08], [-0.36, -1.86, 0], [-0.15, 0, -1.85]]}, {"site": "O8", "mean": -2.28, "tensor": [[-2.83, 0.81, -0.22], [0.43, -2.18, 0.05], [-0.1, 0.03, -1.83]]}], "infrared_active_frequencies_cm-1": [125, 129, 131, 138, 141, 144, 159, 163, 170, 175, 185, 188, 197, 198, 200, 209, 216, 221, 228, 234, 235, 240, 254, 255, 267, 282, 288, 305, 312, 314, 323, 332, 334, 347, 354, 358, 370, 378, 380, 385, 386, 399, 412, 436, 438, 442, 444, 450, 460, 464, 466, 487, 490, 496, 501, 511, 513, 523, 524, 528, 530, 535, 543, 543, 550, 560, 569, 581, 583, 598, 601, 609, 610, 626, 658, 686, 700, 723, 730, 742, 745], "permittivity_that_each_adds": [0.0, 0.0, 0.0, 0.01, 0.01, 0.01, 0.0, 0.0, 0.03, 0.09, 0.07, 0.0, 0.01, 0.02, 0.01, 0.04, 0.01, 0.01, 0.02, 0.06, 0.0, 0.02, 0.26, 0.14, 0.03, 0.09, 0.05, 0.12, 0.03, 0.05, 0.01, 0.0, 0.06, 0.39, 0.01, 0.33, 0.11, 0.06, 0.64, 0.1, 0.07, 0.0, 0.0, 0.06, 0.0, 0.04, 0.22, 0.01, 0.0, 0.3, 0.11, 0.09, 0.1, 0.12, 0.17, 0.05, 0.05, 0.07, 0.37, 0.18, 0.02, 0.17, 0.0, 0.05, 0.01, 0.01, 0.0, 0.31, 0.21, 0.05, 0.37, 0.0, 0.11, 0.13, 0.01, 0.0, 0.01, 0.0, 0.0, 0.02, 0.0], "other_optical_frequencies_cm-1": [], "highest_polar_longitudinal_frequency_cm-1": 791}, "structure": {"cell": {"a": 5.733, "b": 8.369, "c": 5.788, "beta": 91.06}, "sites": [["Cu", "2a", 0.0025, 0, 0.2526], ["Cu", "2a", 0.2484, 0.7437, 0.5017], ["Fe", "2a", 0.2467, 0.1199, 0.7528], ["Fe", "2a", 0.2586, 0.3771, 0.2437], ["Al", "2a", 0.2495, 0.7489, 0.0012], ["Al", "2a", 0.497, 0.4966, 0.7495], ["O", "2a", 0.0141, 0.762, 0.7784], ["O", "2a", 0.0346, 0.7332, 0.2433], ["O", "2a", 0.258, 0.4944, 0.5249], ["O", "2a", 0.2634, 0.5183, 0.9782], ["O", "2a", 0.2626, 0.9816, 0.0208], ["O", "2a", 0.2678, 0.0008, 0.4738], ["O", "2a", 0.4763, 0.7324, 0.7571], ["O", "2a", 0.4979, 0.7667, 0.2231]], "relaxed_in": "r²SCAN+U (U = 2.5 eV on Fe)", "starting_structure": "a calculated one from the Open Quantum Materials Database"}, "ground_state": {"method": "r²SCAN+U", "program": "dft", "energy_above_hull_meV_per_atom": 53, "magnetic_order": "antiferromagnetic"}, "notes_on_the_results": {"notes": ["Of the 6.35 that the ions add to the mean permittivity, 0.64 comes from the vibration at 380 cm⁻¹ (kinetic energy 65% O and 29% Al). The lowest vibration that adds 0.1 or more is at 254 cm⁻¹ (32% O, 27% Fe, 25% Cu and 16% Al), and adds 0.26. The polar vibrations' mean frequency, weighted by what each adds and taken over inverse squares, is 374 cm⁻¹. That leaves out those under 175 cm⁻¹, which together add only 0.06.", "The lowest optical vibration's kinetic energy is 36% Cu, 35% Fe and 25% O, and the highest one's 96% O.", "Where the gap without exact exchange is narrow or closed, as it is here, HSE06's electronic permittivity can be far off.", "For comparison, the crystal was relaxed again and calculated wholly in PBEsol, with a U of 7 eV on Cu and 3.5 eV on Fe. Its volume there is 0.1% larger. Its gap on the k-mesh is then 1.64 eV. That gives a mean electronic permittivity of 5.80 and a static one of 12.4, with the lowest vibration at 123 cm⁻¹. That relaxation, and any run in PBEsol with phonons or Berry phases, count in this record's times, but not in its values.", "The remaining notes are on the crystal's structure and ground state.", "The crystal's relaxation began in space group P4_122 with 28 atoms in the primitive cell, and didn't keep that symmetry.", "The crystal has moments on Cu, which has no U, and in our tests on such compounds the gap in r²SCAN+U was typically a third of HSE06's."]}, "run_times": {"this_property": ["r²SCAN+U finite-difference Γ-point phonons with their ground state (56 atoms, 54 k-points, spin-polarised): 69 min on 16 vCPUs (AMD EPYC).", "r²SCAN+U single point with Berry-phase polarisation, 85 runs (56 atoms, 140 k-points, spin-polarised): 62 s to 10 min each on 16 vCPUs, summing to 6.4 h.", "HSE06 single point (56 atoms, 16 k-points, spin-polarised): 1.7 min on 16 vCPUs (AMD EPYC).", "HSE06 DFPT permittivity and Born charges with their ground state (56 atoms, 16 k-points, further k-points of its own for the field's response, spin-polarised): 51 min on 32 vCPUs (Intel Xeon).", "PBEsol+U single point, 3 runs (56 atoms, spin-polarised): from 26 s (16 k-points) to 78 s (72 k-points) on 16 vCPUs (Intel Xeon), summing to 2.3 min.", "PBEsol+U search for the lowest filling of the orbitals (56 atoms, 4 k-points, spin-polarised, light settings): 69 s on 16 vCPUs (Intel Xeon).", "PBEsol+U relaxation (56 atoms, 16 k-points, spin-polarised, 9 steps): 77 s on 16 vCPUs (Intel Xeon).", "PBEsol+U single point with band energies, 2 runs (56 atoms, 72 k-points, spin-polarised): 1.9 min (bands at 31 k-points) and 3.8 min (bands at 54 k-points) on 16 vCPUs (Intel Xeon).", "PBEsol+U DFPT Γ-point phonons, permittivity and Born charges with their ground state (56 atoms, 36 k-points, further k-points of its own for the field's response, spin-polarised): 42 min on 16 vCPUs (Intel Xeon).", "Together these used 163 vCPU-hours."]}}